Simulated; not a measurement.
{"material": "amorphous Si₆₈H₂₄C₈ at 2.357 g/cm³", "family": "covalent amorphous films", "design": {"base": "Si", "second": "H", "second_percent": 24, "third": "C", "third_percent": 8, "fourth": null, "fourth_percent": 0, "packing": 105}, "nominal_atomic_percent": {"C": 8.0, "H": 24.0, "Si": 68.0}, "method": "One cell of this glass, which learned potentials quenched from the melt and DFT then relaxed. One cell's values scatter about the glass's. Springs hindered gas molecules from forming while it was hot, and where there is Si they also hinder any O from bonding to C or H. The density is an input. So fast a quench leaves far more dangling bonds than a real film has, and the composition may really crystallise or unmix. VASP then calculated the cells in r²SCAN+rVV10 at one k-point, without spin. A cell counts as relaxed if no force is over 0.15 eV/Å. A learned potential proposes how the ions follow a strain or a field, and directions in which it slides are pinned. That can leave one cell's modulus a fifth too high. The moduli are Voigt's averages, an upper bound. Neighbours are counted within 0.4 Å of the sum of their covalent radii but not across four-membered rings, and their means are over the atoms other than hydrogen. The mean bond length averages each kind of bond's median, and leaves out bonds to hydrogen. The formation energy is from the elements' crystals and molecules, whose runs had their own cutoff and k-meshes, with no correction. The electrons' responses are plain r²SCAN's. The spectrum is of independent electrons on a finer mesh, with the empty bands raised by HSE06's shift. The index is at 633 nm, from ε∞ in a finite field, with that spectrum's dispersion. A defect's absorption can pull a cell's index below √ε∞.", "check_against_measurements": {"summary": "Against measurements on deposited films, at their measured densities, this method's mean error, and its root-mean-square error in a change, were: Young's modulus 15% high and 31% (9 cases, and 4 with no value); index 31% high and 76% (10 cases, and 7 with no value); dielectric constant κ 4% low and 23% (13 cases, and 1 with no value). Over amorphous materials of all sorts, they were 1% high and 2% for 50 bond lengths, and 1% high and 13% for 53 coordination numbers. The index did no better than predicting no change. No formation energy or thermal conductivity was compared.", "properties": {"Young's modulus": {"bar": "missed, with an error in a change of 31%, against a bar of 22% and 143% for predicting no change", "least_change_taken_as_resolved": "37%"}, "dielectric constant κ": {"bar": "missed, with an error in a change of 23%, against a bar of 15% and 40% for predicting no change", "least_change_taken_as_resolved": "27%"}, "mean bond length": {"bar": "missed, with an error in a change of 2.7% among films, against a bar of 2% and 22% for predicting no change", "least_change_taken_as_resolved": "4%"}, "mean coordination number": {"bar": "missed, with an error in a change of 13% (15% among films), against a bar of 10% and 69% for predicting no change", "least_change_taken_as_resolved": "17%"}}, "failed": {"refractive index": "an error in a change of 76%, against a bar of 3.5% and 18% for predicting no change"}}, "caution": "Some of these results are doubtful; see the notes after them.", "atoms_in_the_cell": {"C": 10, "H": 30, "Si": 84}, "density_g_per_cm3": 2.357, "youngs_modulus_gpa": 107.923, "mean_coordination": 4.0, "mean_bond_length_angstrom": 2.268, "formation_energy_ev_per_atom": 0.208, "pressure_gpa": 5.574, "bulk_modulus_gpa": 81.233, "shear_modulus_gpa": 42.205, "failures": [], "structure_from_the_learned_potential": {"cubic_cell_side_angstrom": 12.092, "positions_angstrom": {"C": [[4.708, 0.263, 9.083], [5.586, 9.12, 3.924], [3.63, 11.482, 4.327], [6.316, 2.488, 2.831], [2.389, 0.107, 3.74], [5.863, 7.96, 2.989], [5.757, 11.275, 8.962], [8.487, 0.545, 2.435], [3.663, 2.936, 4.266], [4.97, 0.07, 3.987]], "H": [[5.31, 10.288, 8.836], [6.563, 0.153, 0.333], [4.408, 0.438, 10.113], [7.179, 10.914, 5.597], [9.073, 11.581, 4.696], [6.677, 1.026, 7.081], [6.487, 8.276, 2.152], [8.082, 1.394, 9.312], [7.541, 5.618, 10.918], [7.474, 6.605, 8.944], [6.419, 11.433, 8.114], [4.958, 7.515, 2.565], [4.721, 0.445, 1.393], [6.401, 7.166, 3.496], [3.798, 12.083, 8.555], [5.038, 1.217, 8.675], [5.716, 8.829, 4.97], [6.456, 10.676, 2.083], [11.891, 1.43, 1.033], [7.569, 12.077, 2.608], [4.139, 10.325, 10.674], [5.769, 11.685, 4.555], [6.118, 1.776, 2.023], [5.224, 11.987, 2.942], [6.274, 1.092, 10.487], [6.386, 11.225, 9.85], [2.911, 2.343, 9.046], [5.024, 11.614, 6.594], [8.993, 2.9, 8.115], [6.297, 9.922, 3.752]], "Si": [[8.75, 2.348, 11.809], [4.771, 5.259, 9.176], [10.619, 7.618, 9.996], [2.616, 8.101, 8.783], [11.331, 1.313, 4.165], [9.272, 0.308, 0.752], [10.568, 6.928, 1.656], [0.988, 0.109, 5.0], [6.616, 2.42, 10.977], [7.57, 5.519, 1.823], [6.576, 6.008, 6.128], [2.97, 7.962, 5.081], [0.822, 2.123, 11.66], [11.276, 1.651, 10.0], [5.239, 1.928, 4.256], [10.075, 7.679, 7.752], [9.353, 7.953, 11.98], [2.676, 3.169, 5.842], [8.903, 4.252, 8.747], [4.427, 6.163, 5.24], [2.082, 1.115, 6.791], [10.219, 3.662, 10.555], [8.71, 10.19, 0.041], [0.777, 3.93, 1.143], [11.706, 10.979, 7.812], [1.983, 11.15, 10.164], [11.302, 8.138, 5.805], [1.767, 7.481, 10.878], [3.803, 9.662, 3.688], [4.741, 9.764, 11.916], [3.141, 9.762, 1.451], [9.104, 3.801, 1.475], [6.78, 7.486, 7.96], [3.644, 4.88, 7.038], [0.61, 10.021, 5.933], [0.502, 2.976, 3.2], [8.522, 10.412, 5.971], [0.605, 4.612, 8.799], [2.17, 0.316, 12.087], [3.902, 4.677, 3.503], [0.886, 0.583, 8.721], [9.433, 8.701, 4.447], [11.488, 3.978, 6.893], [1.027, 6.672, 5.45], [6.739, 4.106, 9.409], [5.276, 7.57, 11.496], [1.598, 11.348, 2.247], [9.763, 5.526, 7.06], [7.389, 6.694, 11.954], [11.111, 9.853, 9.768], [5.931, 4.053, 7.25], [0.477, 9.524, 3.405], [9.813, 0.002, 7.109], [2.602, 1.89, 3.134], [8.49, 2.875, 5.199], [1.82, 6.217, 7.639], [6.584, 10.792, 0.619], [8.295, 9.183, 7.911], [8.168, 2.286, 2.999], [2.263, 5.641, 1.959], [10.401, 2.029, 6.142], [10.413, 9.76, 2.603], [5.741, 4.162, 2.18], [10.966, 4.939, 0.389], [9.269, 0.509, 9.28], [3.745, 1.518, 1.103], [8.866, 10.426, 9.846], [4.937, 3.257, 0.203], [2.663, 9.434, 6.87], [3.568, 4.432, 10.923], [8.54, 5.203, 5.162], [0.66, 7.452, 2.285], [0.01, 5.988, 10.597], [6.514, 2.161, 6.151], [9.833, 11.846, 3.395], [3.601, 11.486, 6.242], [11.548, 12.042, 1.264], [1.998, 3.143, 9.913], [3.365, 6.36, 0.008], [4.844, 7.55, 9.199], [0.799, 4.368, 5.072], [0.154, 10.669, 11.594], [1.22, 8.865, 0.518], [8.977, 6.6, 3.372]]}}, "structure_relaxed_by_dft": {"cubic_cell_side_angstrom": 12.092, "positions_angstrom": {"C": [[4.782, 0.417, 9.091], [5.563, 9.068, 3.934], [3.6, 11.453, 4.341], [6.271, 2.435, 2.833], [2.341, 0.09, 3.773], [5.841, 7.932, 2.96], [5.745, 11.347, 8.954], [8.525, 0.488, 2.553], [3.624, 2.926, 4.241], [4.943, 0.039, 3.994]], "H": [[5.222, 10.399, 8.788], [6.625, 0.141, 0.502], [4.469, 0.563, 10.126], [7.223, 11.029, 5.395], [9.593, 11.348, 4.781], [6.612, 1.0, 7.097], [6.45, 8.286, 2.121], [8.049, 1.428, 9.358], [7.657, 5.71, 10.855], [7.526, 6.634, 8.91], [6.438, 11.483, 8.12], [4.93, 7.488, 2.53], [4.688, 0.325, 1.424], [6.39, 7.117, 3.431], [3.868, 0.255, 8.521], [5.213, 1.36, 8.743], [5.671, 8.738, 4.978], [6.501, 10.587, 2.191], [11.966, 1.509, 1.094], [7.666, 11.928, 2.725], [4.274, 10.362, 10.714], [5.743, 11.676, 4.589], [6.083, 1.7, 2.038], [5.222, 11.94, 2.956], [6.381, 0.967, 10.631], [6.35, 11.226, 9.858], [2.879, 2.425, 8.953], [5.02, 11.543, 6.626], [8.901, 2.905, 8.064], [6.288, 9.869, 3.803]], "Si": [[8.758, 2.404, 11.971], [4.781, 5.255, 9.199], [10.638, 7.672, 9.999], [2.666, 8.164, 8.769], [11.346, 1.381, 4.195], [9.297, 0.302, 0.83], [10.579, 6.847, 1.642], [0.972, 0.144, 5.054], [6.64, 2.34, 11.058], [7.614, 5.407, 1.799], [6.543, 6.019, 6.118], [2.937, 7.937, 5.063], [0.819, 2.16, 11.586], [11.253, 1.681, 9.958], [5.191, 1.896, 4.255], [10.037, 7.724, 7.763], [9.405, 7.962, 12.008], [2.642, 3.171, 5.828], [8.839, 4.24, 8.747], [4.398, 6.131, 5.213], [2.102, 1.116, 6.82], [10.152, 3.657, 10.566], [8.758, 10.191, 0.078], [0.79, 3.949, 1.066], [11.584, 11.014, 7.753], [2.075, 11.103, 10.028], [11.252, 8.129, 5.806], [1.798, 7.48, 10.822], [3.782, 9.643, 3.683], [4.796, 9.779, 11.969], [3.096, 9.796, 1.428], [9.256, 3.73, 1.712], [6.777, 7.497, 7.94], [3.634, 4.865, 7.025], [0.554, 10.048, 5.894], [0.464, 3.015, 3.134], [8.486, 10.478, 5.949], [0.573, 4.683, 8.748], [2.263, 0.418, 11.8], [3.902, 4.659, 3.462], [0.842, 0.557, 8.697], [9.349, 8.658, 4.452], [11.458, 4.017, 6.871], [1.01, 6.672, 5.467], [6.707, 4.064, 9.499], [5.328, 7.572, 11.513], [1.523, 11.294, 2.336], [9.706, 5.544, 7.076], [7.448, 6.68, 11.969], [11.069, 9.912, 9.733], [5.954, 4.072, 7.314], [0.329, 9.471, 3.318], [9.698, 0.074, 7.108], [2.55, 1.868, 3.129], [8.396, 2.877, 5.244], [1.86, 6.247, 7.639], [6.642, 10.766, 0.735], [8.246, 9.238, 7.892], [8.112, 2.237, 3.055], [2.291, 5.632, 1.913], [10.347, 2.079, 6.144], [10.275, 9.671, 2.565], [5.732, 4.108, 2.138], [10.99, 4.948, 0.289], [9.237, 0.54, 9.311], [3.718, 1.406, 1.132], [8.815, 10.449, 9.859], [4.881, 3.163, 0.198], [2.617, 9.438, 6.834], [3.551, 4.395, 10.921], [8.489, 5.197, 5.167], [0.666, 7.421, 2.227], [0.024, 6.035, 10.571], [6.415, 2.152, 6.193], [10.001, 11.835, 3.358], [3.593, 11.47, 6.257], [11.664, 0.018, 1.202], [1.952, 3.204, 9.83], [3.403, 6.359, 12.06], [4.869, 7.555, 9.21], [0.774, 4.376, 5.041], [0.217, 10.692, 11.512], [1.212, 8.853, 0.458], [8.962, 6.548, 3.358]]}}, "notes_on_the_results": {"known_limit": "A later test found that the cells of amorphous Si₆₈H₂₄C₈ at 2.357 g/cm³ (a packing of 105) have partly unmixed. On average, Si is 95% of the atoms in a cell's richer half and 49% in the other, where a random mix would give about 75% and 61%. The means over the cells may therefore depend on their size, and needn't be a uniform film's. "}, "run_times": ["melt and quenches on learned NEPs in LAMMPS, and an anneal on PET-MAD-S 1.6, 6 runs (117 to 124 atoms): 3,238 to 3,885 s each on 4 vCPUs (Intel Xeon).", "r²SCAN+rVV10 relaxation in VASP, 6 runs (117 to 124 atoms): 470 to 1,177 s each on 16 vCPUs (AMD EPYC, Intel Xeon).", "r²SCAN response to a field in VASP, 3 runs (117 to 119 atoms): 1,779 to 2,422 s each on 16 vCPUs (AMD EPYC).", "r²SCAN+rVV10 force constants in VASP, 3 runs (117 to 119 atoms): 642 to 830 s each on 16 vCPUs (AMD EPYC, Intel Xeon).", "r²SCAN+rVV10 elastic constants in VASP, 6 runs (117 to 124 atoms): 979 to 1,602 s each on 16 vCPUs (AMD EPYC, Intel Xeon).", "HSE06 levels in VASP, 4 runs (117 to 122 atoms): 118 to 145 s each on 16 vCPUs (AMD EPYC, Intel Xeon).", "r²SCAN optical spectrum in VASP, 4 runs (117 to 122 atoms): 485 to 637 s each on 16 vCPUs (AMD EPYC, Intel Xeon).", "r²SCAN response to a field in VASP, with no result: 83 s on 16 vCPUs (AMD EPYC)."]}